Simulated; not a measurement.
{"formula": "Si", "crystal": "Si", "space_group": "Fd-3m", "property": "how much a point defect lowers the lattice thermal conductivity", "of": {"defect": "Te on Si's site", "site": "8a (0.125, 0.125, 0.125)", "charge": 1, "unpaired_electrons": 1, "guest's_distance_from_that_site_in_r²SCAN_Å": 0.0, "masses_amu": {"Te": 127.6, "Si": 28.1}, "1e20_per_cm3_as_percent_of_the_atoms": 0.2}, "series": ["Defects on Si's site in Si, at a charge of +1, as scatterers of heat", "Te on Si's site in Si, at each charge, as a scatterer of heat", "Te on Si's site in different crystals, at a charge of +1, as a scatterer of heat"], "method": {"programs": "VASP 6.6.1 for the forces, phono3py 4.13 for three-phonon scattering and the Boltzmann equation, FourPhonon 1.3 for four-phonon scattering, and our own scripts for the sum over the three lowest branches, isotope scattering (by Tamura's formula), relaxations, force constants and T-matrix", "steps": ["The defect's spin and starting structure were taken from a separate search of ours in VASP, among several structures. By that search's energies in r²SCAN, set against HSE06's band edges, this is its stable charge for Fermi levels from 0.64 to 0.94 eV above the valence-band top, in a gap of 1.14 eV.", "It was relaxed in r²SCAN in supercells of 64 and 216 sites, and from r²SCAN's structure in HSE06 and in PBEsol in 64, each at that method's own lattice constants, in a uniform background charge, with its spin held. Since one k-point can distort a defect in the small supercell, r²SCAN relaxed it there with 4 symmetric ones, and the force that one alone then leaves was taken out of the other two methods' relaxations. Its distances and stretching constants are given for the large supercell in r²SCAN, and for the small one in the other two. ", "In each of those, force constants were calculated for the guest and its first neighbours, and for any far-moved or spin-bearing atoms and their neighbours, by moves of ±0.02 Å, with symmetry used for equivalent atoms. In r²SCAN's small supercell that was done for the nearest 17 atoms, out to about the second neighbours, and every method takes the outer ones' part from there. HSE06 and PBEsol take the change from the small supercell to the large one from r²SCAN. Further out, to about 11 Å, the change in the force constants comes from the defect's strain and the pure crystal's third-order constants.", "Each phonon's rate of scattering is the T-matrix's, which holds to all orders for one defect in an endless crystal (after Mingo and others, 2010). It's averaged over the defect's orientations, multiplied by the concentration, and added to the phonon's other rates. A rate that is given for a frequency is a weighted mean over the phonons within about 12% of it, each scaled to it as the fourth power (or within about 20% and as the square, for the pure crystal's). So near a sharp resonance it can be far from the rate at that very frequency. Mass and bonds interfere, so their separate parts don't add up to the whole. A resonance here is a frequency at which one scattering channel's phase shift rises through an odd multiple of π/2, where that channel scatters as strongly as it can. It may be sharp or very broad, and is counted only if the shift goes on by at least 0.1π before it falls back. The shifts are found with the crystal's spectrum smoothed over about 0.2% of its highest frequency, so a resonance that needs a sharper feature of that spectrum, such as a flat band's edge, isn't counted. In 200 tests on coarser grids of frequencies and wavevectors, 96% gave the same result within 3%. In the others the lowest resonance moved by up to 60%, or was found on only one grid.", "The pure crystal was relaxed in each method, at 0 K and with no thermal expansion. HSE06's was relaxed in r²SCAN with the hybrid's change in the forces and stress added, as found in a supercell of 64 atoms.", "Its harmonic force constants come from moving each atom by ±0.02 Å, in r²SCAN in a supercell of 216 atoms. HSE06's and PBEsol's are those, plus the method's own difference from r²SCAN in 64 atoms. Each supercell has one k-point, away from Γ, and a cutoff of 420 eV.", "Its third- and fourth-order constants were fitted to the forces in small, randomly shaken supercells, in r²SCAN and in PBEsol. HSE06 has no fit of its own. It takes r²SCAN's, with the third order multiplied by 1.02, the ratio of the two methods' cubic forces in one shaken supercell.", "The conductivity is the lattice's alone, with three-phonon, four-phonon and natural isotope scattering, and is a mean over directions unless one is named. Relaxation times were summed over a mesh of 29,791 wavevectors, except in the three lowest branches, which our own script summed over 6,000 distinct ones that crowd towards Γ. There the three- and four-phonon rates are interpolated, with the three-phonon ones near Γ calculated on meshes two and four times as fine. For longer waves than were calculated, both are taken to fall as the square of the frequency. What the full solution of the Boltzmann equation adds to the relaxation times' result was taken from a mesh of 9,261 wavevectors, and the tunnelling between branches was added."], "known_error": "This method missed our pass mark against measurements at 300 K. For 11 impurities that give few free carriers, r²SCAN's added thermal resistivity is typically off by a factor of 1.6, either way, where the mark was 1.5. The worst three are off by 2.5 to 3, and the conductivity itself typically by 22%. Of 21 pairs of their samples that differ clearly, 15 are in the right order. A twelfth impurity gave no result. It's much worse for dopants that give free carriers. For five in Si, 3C-SiC and GaN, the measured added resistivity is typically four times r²SCAN's, and can be far more, probably because the carriers' own scattering is left out. So these values aren't those of a crystal with that many free carriers. The change in the force constants is cut off beyond the nearest atoms, in every method alike. Against r²SCAN's own forces for a frozen sound wave, on ten dopants, that put the bonds' part of the scattering off by about 10% in the middle of the acoustic band, and by a typical factor of 1.5 (2.7 at worst) at the lowest frequencies tested, either way. Against published calculations of 12 defects, r²SCAN's added resistivity is within 40% for nine. For three shallow dopants it's about two to four times smaller than theirs, which we haven't explained."}, "results": {"r²SCAN": {"mean_conductivity_at_300_K_without_free_carriers_W_per_m_K": {"pure": 159, "1e17 per cm³": 158, "1e18 per cm³": 150, "1e19 per cm³": 118, "1e20 per cm³": 57.5, "1e21 per cm³": 17.1}, "defects_per_cm3_that_lower_it_by": {"a tenth": 2.2e+18, "half": 4.5e+19}, "with_1e20_defects_per_cm3": {"fall_at_300_K_percent": 64, "added_thermal_resistivity_at_300_K_m_K_per_kW": 11, "conductivity_at_300_K_with_part_of_the_scattering_W_per_m_K": {"the change of mass alone": 68.9, "the change of the bonds alone": 87.1}, "other_conductivities_W_per_m_K": {"at 200 K": {"pure": 285, "with_defects": 76.7}, "at 400 K": {"pure": 110, "with_defects": 47.3}, "at 600 K": {"pure": 67.1, "with_defects": 35.0}, "with boundaries that limit free paths to 20 nm, at 300 K": {"pure": 17.9, "with_defects": 13.2}, "with boundaries that limit free paths to 100 nm, at 300 K": {"pure": 46.2, "with_defects": 23.6}, "with boundaries that limit free paths to 1000 nm, at 300 K": {"pure": 95.0, "with_defects": 33.3}}, "below_which_half_of_the_heat_is_carried_by_relaxation_times_at_300_K": {"frequency_THz": {"pure": 3.1}, "free_path_nm": {"pure": 370}}, "mean_scattering_rates_of_phonons_at_300_K_per_ns": {"1 THz": {"by_their_mass_alone": 0.4, "in_the_pure_crystal": 0.95}, "1.5 THz": {"by_their_mass_alone": 2.8, "in_the_pure_crystal": 2.5}, "2 THz": {"by_their_mass_alone": 17}, "3 THz": {"by_their_mass_alone": 330, "in_the_pure_crystal": 14}, "4 THz": {"by_their_mass_alone": 88, "in_the_pure_crystal": 41}, "6 THz": {"by_their_mass_alone": 63, "in_the_pure_crystal": 53}}}, "lowest_resonance": {"frequency_THz": 2.4}, "the_guest's_neighbours": [{"to": "4 Si", "distance_Å": 2.65, "stretching_constant_eV_per_Å2": 3.6}], "Si's_neighbours_in_the_pure_crystal": [{"to": "4 Si", "distance_Å": 2.36, "stretching_constant_eV_per_Å2": 7.8}], "principal_stiffnesses_against_moving_that_atom_alone_eV_per_Å2": {"Te": [8.6, 8.6, 8.6], "Si in the pure crystal": [13.8, 13.8, 13.8]}}, "HSE06": {"mean_conductivity_at_300_K_without_free_carriers_W_per_m_K": {"pure": 167, "1e17 per cm³": 166, "1e18 per cm³": 158, "1e19 per cm³": 124, "1e20 per cm³": 60.2, "1e21 per cm³": 17.8}, "defects_per_cm3_that_lower_it_by": {"a tenth": 2.1e+18, "half": 4.4e+19}, "with_1e20_defects_per_cm3": {"fall_at_300_K_percent": 64, "added_thermal_resistivity_at_300_K_m_K_per_kW": 11, "conductivity_at_300_K_with_part_of_the_scattering_W_per_m_K": {"the change of mass alone": 71.8, "the change of the bonds alone": 92.1}, "other_conductivities_W_per_m_K": {"at 200 K": {"pure": 302, "with_defects": 80.4}, "at 400 K": {"pure": 116, "with_defects": 49.5}, "at 600 K": {"pure": 70.9, "with_defects": 36.8}, "with boundaries that limit free paths to 20 nm, at 300 K": {"pure": 18.1, "with_defects": 13.4}, "with boundaries that limit free paths to 100 nm, at 300 K": {"pure": 46.6, "with_defects": 24.0}, "with boundaries that limit free paths to 1000 nm, at 300 K": {"pure": 97.0, "with_defects": 34.0}}, "below_which_half_of_the_heat_is_carried_by_relaxation_times_at_300_K": {"frequency_THz": {"pure": 3.0}, "free_path_nm": {"pure": 440}}, "mean_scattering_rates_of_phonons_at_300_K_per_ns": {"1 THz": {"by_their_mass_alone": 0.39, "in_the_pure_crystal": 0.88}, "1.5 THz": {"by_their_mass_alone": 2.8, "in_the_pure_crystal": 2.3}, "2 THz": {"by_their_mass_alone": 16, "in_the_pure_crystal": 5.0}, "3 THz": {"by_their_mass_alone": 330, "in_the_pure_crystal": 13}, "4 THz": {"by_their_mass_alone": 87, "in_the_pure_crystal": 39}, "6 THz": {"by_their_mass_alone": 63, "in_the_pure_crystal": 56}}}, "lowest_resonance": {"frequency_THz": 2.4}, "the_guest's_neighbours": [{"to": "4 Si", "distance_Å": 2.63, "stretching_constant_eV_per_Å2": 4.1}], "Si's_neighbours_in_the_pure_crystal": [{"to": "4 Si", "distance_Å": 2.35, "stretching_constant_eV_per_Å2": 8.1}], "principal_stiffnesses_against_moving_that_atom_alone_eV_per_Å2": {"Te": [9.1, 9.1, 9.1], "Si in the pure crystal": [14.3, 14.3, 14.3]}}, "PBEsol": {"mean_conductivity_at_300_K_without_free_carriers_W_per_m_K": {"pure": 127, "1e17 per cm³": 126, "1e18 per cm³": 120, "1e19 per cm³": 96.7, "1e20 per cm³": 50.3, "1e21 per cm³": 15.7}, "defects_per_cm3_that_lower_it_by": {"a tenth": 2.3e+18, "half": 5.4e+19}, "with_1e20_defects_per_cm3": {"fall_at_300_K_percent": 60, "added_thermal_resistivity_at_300_K_m_K_per_kW": 12, "conductivity_at_300_K_with_part_of_the_scattering_W_per_m_K": {"the change of mass alone": 59.1, "the change of the bonds alone": 75.8}, "other_conductivities_W_per_m_K": {"at 200 K": {"pure": 231, "with_defects": 68.3}, "at 400 K": {"pure": 87.3, "with_defects": 40.6}, "at 600 K": {"pure": 52.9, "with_defects": 29.5}, "with boundaries that limit free paths to 20 nm, at 300 K": {"pure": 15.3, "with_defects": 11.7}, "with boundaries that limit free paths to 100 nm, at 300 K": {"pure": 36.2, "with_defects": 20.4}, "with boundaries that limit free paths to 1000 nm, at 300 K": {"pure": 73.1, "with_defects": 28.9}}, "below_which_half_of_the_heat_is_carried_by_relaxation_times_at_300_K": {"frequency_THz": {"pure": 2.6}, "free_path_nm": {"pure": 540}}, "mean_scattering_rates_of_phonons_at_300_K_per_ns": {"1 THz": {"by_their_mass_alone": 0.51}, "1.5 THz": {"by_their_mass_alone": 4.0, "in_the_pure_crystal": 2.8}, "2 THz": {"by_their_mass_alone": 30, "in_the_pure_crystal": 6.3}, "3 THz": {"by_their_mass_alone": 140, "in_the_pure_crystal": 21}, "4 THz": {"by_their_mass_alone": 53, "in_the_pure_crystal": 66}, "6 THz": {"by_their_mass_alone": 51, "in_the_pure_crystal": 84}}}, "lowest_resonance": {"frequency_THz": 2.2}, "the_guest's_neighbours": [{"to": "4 Si", "distance_Å": 2.64, "stretching_constant_eV_per_Å2": 4.0}], "Si's_neighbours_in_the_pure_crystal": [{"to": "4 Si", "distance_Å": 2.35, "stretching_constant_eV_per_Å2": 7.7}], "principal_stiffnesses_against_moving_that_atom_alone_eV_per_Å2": {"Te": [8.3, 8.3, 8.3], "Si in the pure crystal": [13.1, 13.1, 13.1]}}}, "structure": {"host": {"cell_in_Å": {"r²SCAN": {"a": 5.44}, "HSE06": {"a": 5.432}, "PBEsol": {"a": 5.436}}, "sites_in_r²SCAN": [["Si", "8a", 0.125, 0.125, 0.125]], "origin_choice": 2, "starting_structure": "a measured one from the Crystallography Open Database"}, "the_guest's_place_in_r²SCAN_as_fractions_of_the_cell": [0.125, 0.125, 0.125], "nearby_atoms_in_r²SCAN_in_Å_from_the_guest_with_x_along_a_and_y_in_the_plane_of_a_and_b": [["Te", 0.0, 0.0, 0.0], ["Si", 1.53, -1.53, 1.53], ["Si", 1.53, 1.53, -1.53], ["Si", -1.53, 1.53, 1.53], ["Si", -1.53, -1.53, -1.53], ["Si", 0.02, 2.76, 2.76], ["Si", 0.02, -2.76, -2.76], ["Si", -2.76, -2.76, 0.02], ["Si", -2.76, -0.02, 2.76], ["Si", 2.76, 2.76, 0.02], ["Si", 2.76, -0.02, -2.76], ["Si", -0.02, 2.76, -2.76], ["Si", -2.76, 0.02, -2.76], ["Si", -2.76, 2.76, -0.02], ["Si", -0.02, -2.76, 2.76], ["Si", 2.76, -2.76, -0.02], ["Si", 2.76, 0.02, 2.76]]}, "notes": {"on all the methods": ["These values are for this defect alone, spread at random, with no clusters or precipitates. The higher concentrations may be far more than the crystal can dissolve.", "A charged defect comes with free carriers or with other defects that balance its charge, and their own scattering is left out, as is any heat that carriers conduct. For a shallow dopant, the free carriers can scatter more than the dopant does.", "Scattering by the defect's spin, or by its hopping between equivalent distortions, is left out.", "Spin–orbit coupling is left out.", "In r²SCAN, the added resistivity at 1e20 per cm³ changes by 2.6% without the finest mesh of wavevectors, by relaxation times, and by 1.1% if the second neighbours' own force constants come from the strain alone.", "In the small supercell, one k-point leaves a force of up to 0.16 eV/Å in r²SCAN on the structure that was relaxed with several. So the defect feels its periodic images strongly there, and the other methods' differences from r²SCAN are less sure.", "The pure crystal's own force constants and scattering rates were calculated once beforehand, in 83 core-hours, which the runs below leave out.", "VASP prints its BRMIX warning once in a charged cell's first, rough run, since that starts from neutral atoms' density. That one is harmless."], "on r²SCAN": ["Its highest filled level lies only 0.30 eV below the lowest empty one of that spin. The force constants are sensitive to that gap, and phonons may also scatter by exciting the electrons, which is left out.", "Left free, it lost some of the symmetry of r²SCAN's structure in the small supercell, but gained only 5 meV by that. The single k-point lacks that symmetry too and is the likely cause, so it was relaxed again with the symmetry held, and that is the structure used."], "on HSE06": ["Left free, it lost some of the symmetry of r²SCAN's structure in the small supercell, but gained under 1 meV by that. The single k-point lacks that symmetry too and is the likely cause, so it was relaxed again with the symmetry held, and that is the structure used."], "on PBEsol": ["Its highest filled level lies only 0.33 eV below the lowest empty one of that spin. The force constants are sensitive to that gap, and phonons may also scatter by exciting the electrons, which is left out.", "Left free, it lost some of the symmetry of r²SCAN's structure in the small supercell, but gained only 2 meV by that. The single k-point lacks that symmetry too and is the likely cause, so it was relaxed again with the symmetry held, and that is the structure used."]}, "run_times": ["r²SCAN relaxation in VASP, 3 runs (64 to 216 atoms): 696 to 1,247 s each on 32 vCPUs (AMD EPYC, Intel Xeon).", "r²SCAN relaxation in VASP (64 atoms): 179 s on 16 vCPUs (AMD EPYC).", "r²SCAN force constants in VASP, 4 runs (64 atoms): 530 to 1,603 s each on 16 vCPUs (AMD EPYC, Intel Xeon).", "the change in the force constants, and the supercell's stability, 14 runs: 1 to 3 s each on 4 vCPUs (AMD EPYC, Intel Xeon).", "r²SCAN force constants in VASP, 2 runs (216 atoms): 1,469 to 2,251 s each on 32 vCPUs (AMD EPYC, Intel Xeon).", "the change in the force constants, matched between the supercells, 3 runs: 3 to 4 s each on 4 vCPUs (AMD EPYC).", "the T-matrix, and the Boltzmann equation in phono3py, 3 runs: 368 to 581 s each on 16 vCPUs (AMD EPYC).", "the scattering's phase shifts, for any resonances, 3 runs: 90 to 115 s each on 16 vCPUs (AMD EPYC, Intel Xeon).", "HSE06 relaxation in VASP, 2 runs (64 atoms): 390 to 484 s each on 16 vCPUs (AMD EPYC).", "HSE06 single point, with the orbitals' phases, in VASP (64 atoms): 285 s on 16 vCPUs (Intel Xeon).", "HSE06 force constants in VASP, 5 runs (64 atoms): 944 to 1,326 s each on 16 vCPUs (AMD EPYC, Intel Xeon).", "PBEsol relaxation in VASP, 2 runs (64 atoms): 72 to 118 s each on 16 vCPUs (AMD EPYC).", "PBEsol force constants in VASP, 2 runs (64 atoms): 336 to 391 s each on 16 vCPUs (AMD EPYC)."]}